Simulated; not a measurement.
{"material": "amorphous SiO₂/largely crystalline HfO₂ with an oxide layer of 50% P and 50% Yb, at 3.6×10¹⁴ cations/cm²", "family": "thinner and thicker dipole layers between amorphous silica and largely crystalline hafnia", "design": {"dopant": "P", "codopant": "Yb", "share": 50, "cations": 4}, "added_cations_1e14_per_cm2": {"P": 1.81, "Yb": 1.81}, "method": "Learned potentials made this structure. NEP89 quenched the two films, and PET-MAD relaxed them, and then, with every mass set to 25 u, melted the middle of the stack at 5000 K, held it at 3200 K for 4.5 ps, cooled it to 1400 K in 9 ps and then to 100 K, and relaxed it. r²SCAN in VASP at 420 eV (PAW, Γ point, dipole correction) then relaxed it for up to 12 steps, towards 0.12 eV/Å. Atoms tagged 0 stayed where the potentials put them, and those tagged 2 moved as one body. A threshold shift is the vacuum step of a blank, which is the same stack with a layer of HfO₂, less this stack's. The learned potential is poor for open 4f shells, so it melted Lu in place of Yb, and only the DFT relaxation tells the two apart. There Yb is trivalent, with its 4f electrons held in the core, so their levels are left out of the gap. In trials with P alone, at eight cations a cell, no chain of bonds joined the silica to the hafnia in 3 of 16 cells. The shift of such a cell is that of two separate faces with the oxide between them, and not of a bonded gate stack. Our DFT code has no PAW file of Eu, Gd or Yb with 4f in the core, so VASP calculated these cells. The undoped ones are our DFT code's. The blank's layer has as many cations as this one. What HSE06 adds to the blank is taken from a blank with eight. No cell was tested for whether bonds still join the silica to the hafnia.", "check_against_measurements": "At this dose the method failed its check. With La, Al and Y, mean shifts from the blank were 0.165 V off, where predicting no shift gives 0.166, though the three came out in the measured order. From the stack with no layer, which wasn't the check's zero, they were 0.05 V off. The measured values were interpolated or scaled from other doses, and the other elements and quantities are unchecked at this one. No measured shift was compared for P. No measured shift was compared for Yb.", "limits": "There is no silicon channel, gate metal or fixed charge, and the layer was put at the interface by hand. The potentials have no explicit long-range electrostatics. PET-MAD's energies favour large dipoles more than r²SCAN's do, so it probably exaggerates differences between layers. The slab's free faces can set its gap. The melt's height is fixed by an assumed volume for each oxide, which the added thickness mostly repeats.", "note": "This is one small glass. Its step scatters from glass to glass by 0.6 to 1.2 V, depending on the layer, so only the mean of many is a prediction. A state's shares are of its weight inside VASP's PAW spheres, and another division would give other shares.", "zero_of_the_shifts": "The blank only adds HfO₂ to HfO₂, which should shift nothing, yet its vacuum step lies 0.21 ± 0.05 V from that of the stack with no layer, for an unknown cause. So the zero of these shifts is unsure by about that much, and those from the blank were mostly more negative than the measured ones. This layer's mean shift is negative from the blank and positive from the stack with no layer, so the calculation doesn't show which way it moves a threshold.", "threshold_shift_of_all_cells_V": {"mean": -0.205, "standard_error": 0.078, "cells": 126, "mean_from_the_stack_with_no_layer": 0.014}, "r2SCAN": {"vacuum_step_hafnia_less_silica_eV": -0.773, "slab_gap_eV": 3.52, "highest_filled_state_shares": {"O": 0.86, "Si": 0.0, "Hf": 0.1, "P": 0.0, "Yb": 0.04}, "lowest_empty_state_shares": {"O": 0.16, "Si": 0.0, "Hf": 0.82, "P": 0.01, "Yb": 0.01}, "threshold_shift_V": -0.607, "largest_force_left_eV_per_angstrom": 0.133, "dopants": {"P": {"effective_coordination_number": 3.95, "oxygen_bond_angstrom": 1.532, "share_of_its_oxygens_on_Si": 0.38, "share_of_its_oxygens_on_Hf": 0.62}, "Yb": {"effective_coordination_number": 4.68, "oxygen_bond_angstrom": 2.142, "share_of_its_oxygens_on_Si": 0.27, "share_of_its_oxygens_on_Hf": 0.91}}, "Si_O_Si_bridges": 41, "oxygens_on_one_Si": 14, "O_O_bonds": 0}, "structure_from_the_learned_potentials": {"cell_angstrom": [10.5, 10.5, 28.0], "elements": "O O Si O O O O O O O Si O O O Si Si O O Si Si O O Si Si O O Si O Si Si O Si Si Si Si Si O Si Si O Si O Si O O O O O Si O O O O O O Si O O O O O O O Si O O Si O O O O O Hf O O Hf O O O O O Hf Hf Hf O Hf O O O O Hf O O O Hf O O Hf Hf O O O O O O O Hf O O O Hf Hf Hf O O O O O O O O Hf O O O Hf Hf Hf O Hf O Hf O O Hf O O O O Hf Hf Hf O O P O O O P O Yb Yb O O O O", "tags": "010111010010110100001001011111000111000000000101000011110111110111111000211212212211112222212211112211211212211121122121221121121222211211221221111111111111", "positions_angstrom": [[8.918, 8.432, 8.328], [3.884, 9.669, 12.451], [9.775, 1.052, 7.094], [6.066, 9.627, 10.609], [10.495, 7.341, 10.13], [4.959, 1.159, 10.934], [4.837, 8.443, 7.926], [8.821, 9.295, 10.945], [6.283, 1.078, 8.542], [0.777, 1.049, 6.507], [7.808, 6.085, 12.578], [5.702, 6.305, 5.497], [0.66, 9.732, 9.763], [5.075, 6.548, 9.939], [7.134, 6.383, 6.369], [4.578, 9.817, 13.917], [3.78, 4.45, 5.242], [2.109, 9.531, 5.382], [1.842, 8.138, 6.223], [5.511, 2.351, 7.896], [8.286, 5.076, 13.753], [2.535, 3.349, 7.196], [4.111, 5.93, 5.893], [8.123, 4.38, 10.393], [6.579, 3.515, 7.673], [3.99, 8.604, 14.874], [0.619, 0.864, 9.788], [2.138, 3.963, 14.766], [0.823, 7.142, 11.503], [9.791, 8.748, 9.744], [4.159, 5.885, 7.517], [8.142, 3.76, 7.395], [2.794, 3.078, 8.765], [3.292, 4.831, 15.442], [2.584, 4.846, 11.083], [8.957, 1.786, 11.618], [8.94, 2.442, 6.794], [2.239, 0.499, 6.08], [9.228, 8.556, 6.737], [8.087, 7.658, 5.968], [5.133, 6.892, 8.36], [8.111, 5.044, 6.37], [3.501, 2.99, 5.931], [4.367, 2.756, 8.964], [4.866, 2.257, 6.422], [10.448, 1.34, 11.208], [2.849, 6.98, 5.574], [6.497, 4.251, 10.459], [3.508, 9.333, 8.255], [3.264, 0.193, 7.361], [6.653, 6.576, 7.912], [2.259, 8.384, 7.792], [8.299, 7.57, 13.025], [2.246, 6.446, 11.181], [1.68, 3.878, 11.935], [4.486, 10.082, 11.022], [0.204, 7.961, 6.28], [2.428, 4.434, 9.52], [8.9, 3.395, 11.491], [6.196, 6.106, 12.333], [6.163, 9.744, 13.651], [9.098, 9.52, 14.444], [8.663, 4.085, 8.906], [6.336, 0.719, 10.128], [3.488, 9.66, 9.838], [8.396, 5.812, 11.072], [5.473, 5.405, 11.043], [1.884, 1.802, 9.376], [8.624, 1.209, 13.126], [9.102, 10.183, 6.485], [2.8, 1.732, 5.149], [9.939, 0.973, 8.714], [10.376, 7.88, 22.424], [5.002, 0.031, 19.212], [6.825, 2.716, 18.399], [6.875, 2.632, 22.427], [0.469, 2.367, 18.151], [1.628, 3.925, 22.799], [3.376, 1.157, 21.037], [1.638, 5.995, 19.245], [10.374, 9.132, 20.841], [3.376, 2.631, 22.425], [3.566, 9.382, 18.693], [10.314, 6.603, 18.67], [4.988, 1.866, 16.659], [8.798, 5.166, 15.766], [8.626, 1.486, 22.851], [3.376, 6.408, 21.039], [6.877, 6.407, 21.039], [8.624, 9.175, 22.799], [8.626, 5.295, 21.326], [8.796, 7.232, 15.692], [10.376, 6.409, 21.035], [1.624, 1.484, 22.849], [7.978, 9.53, 12.758], [10.156, 8.397, 17.863], [4.138, 4.692, 11.541], [1.062, 3.478, 16.678], [3.376, 7.881, 22.426], [5.125, 1.485, 22.85], [4.816, 4.461, 15.526], [2.751, 4.82, 17.042], [10.375, 1.158, 21.038], [10.186, 2.992, 15.252], [8.717, 0.194, 19.132], [5.126, 6.735, 22.851], [10.294, 7.535, 14.088], [6.875, 9.13, 20.842], [10.375, 3.882, 20.844], [10.033, 0.318, 16.522], [6.174, 3.654, 16.895], [0.041, 0.501, 18.45], [6.877, 7.88, 22.426], [0.776, 8.411, 12.506], [7.727, 3.158, 15.741], [5.121, 3.926, 22.799], [8.622, 3.927, 22.801], [3.079, 6.383, 14.892], [6.876, 1.158, 21.039], [5.199, 5.202, 18.972], [8.628, 6.734, 22.851], [5.126, 0.044, 21.326], [7.181, 8.416, 17.744], [1.77, 10.248, 19.136], [3.375, 3.881, 20.841], [3.477, 6.07, 18.534], [8.684, 9.021, 16.59], [1.624, 0.045, 21.323], [7.129, 5.515, 17.045], [5.125, 5.295, 21.326], [5.125, 9.175, 22.799], [8.624, 0.046, 21.326], [6.875, 3.88, 20.843], [8.525, 6.124, 19.274], [6.706, 6.745, 18.669], [1.624, 9.176, 22.797], [4.697, 7.666, 18.835], [0.046, 6.119, 12.525], [3.376, 9.13, 20.842], [10.376, 2.631, 22.427], [8.801, 1.401, 15.266], [1.625, 5.295, 21.326], [1.624, 6.735, 22.851], [10.223, 5.042, 17.354], [3.763, 1.121, 16.153], [3.628, 10.284, 16.883], [2.975, 7.66, 17.046], [1.464, 8.3, 15.16], [2.831, 7.776, 15.504], [0.123, 5.73, 14.947], [0.368, 4.216, 13.427], [6.804, 0.717, 18.379], [4.042, 0.697, 14.643], [2.484, 1.9, 16.304], [7.705, 1.249, 10.748], [7.507, 0.317, 16.329]]}, "structure_after_r2SCAN": {"cell_angstrom": [10.5, 10.5, 28.0], "elements": "O O Si O O O O O O O Si O O O Si Si O O Si Si O O Si Si O O Si O Si Si O Si Si Si Si Si O Si Si O Si O Si O O O O O Si O O O O O O Si O O O O O O O Si O O Si O O O O O Hf O O Hf O O O O O Hf Hf Hf O Hf O O O O Hf O O O Hf O O Hf Hf O O O O O O O Hf O O O Hf Hf Hf O O O O O O O O Hf O O O Hf Hf Hf O Hf O Hf O O Hf O O O O Hf Hf Hf O O P O O O P O Yb Yb O O O O", "tags": "010111010010110100001001011111000111000000000101000011110111110111111000211212212211112222212211112211211212211121122121221121121222211211221221111111111111", "positions_angstrom": [[8.918, 8.432, 8.328], [4.015, 9.564, 12.45], [9.775, 1.052, 7.094], [6.054, 9.568, 10.475], [10.515, 7.298, 10.087], [4.999, 1.11, 10.956], [4.837, 8.443, 7.926], [8.846, 9.258, 10.923], [6.283, 1.078, 8.542], [0.777, 1.049, 6.507], [7.857, 6.018, 12.576], [5.702, 6.305, 5.497], [0.672, 9.712, 9.724], [5.091, 6.53, 9.936], [7.134, 6.383, 6.369], [4.774, 9.663, 13.887], [3.78, 4.45, 5.242], [2.109, 9.531, 5.382], [1.842, 8.138, 6.223], [5.511, 2.351, 7.896], [8.332, 4.962, 13.703], [2.535, 3.349, 7.196], [4.111, 5.93, 5.893], [8.141, 4.333, 10.402], [6.579, 3.515, 7.673], [4.222, 8.413, 14.816], [0.635, 0.845, 9.773], [2.225, 3.817, 14.592], [0.832, 7.101, 11.471], [9.812, 8.714, 9.729], [4.159, 5.885, 7.517], [8.142, 3.76, 7.395], [2.794, 3.078, 8.765], [3.481, 4.528, 15.276], [2.625, 4.859, 11.038], [8.967, 1.707, 11.608], [8.94, 2.442, 6.794], [2.239, 0.499, 6.08], [9.228, 8.556, 6.737], [8.087, 7.658, 5.968], [5.133, 6.892, 8.36], [8.111, 5.044, 6.37], [3.501, 2.99, 5.931], [4.367, 2.756, 8.964], [4.866, 2.257, 6.422], [10.473, 1.298, 11.201], [2.849, 6.98, 5.574], [6.514, 4.228, 10.468], [3.508, 9.333, 8.255], [3.264, 0.193, 7.361], [6.653, 6.576, 7.912], [2.259, 8.384, 7.792], [8.405, 7.469, 13.025], [2.285, 6.456, 11.159], [1.709, 3.843, 11.819], [4.523, 10.029, 10.999], [0.204, 7.961, 6.28], [2.47, 4.471, 9.47], [8.912, 3.32, 11.479], [6.244, 6.086, 12.33], [6.349, 9.593, 13.58], [9.295, 9.38, 14.461], [8.663, 4.085, 8.906], [6.356, 0.668, 10.112], [3.47, 9.658, 9.839], [8.448, 5.757, 11.068], [5.501, 5.395, 11.047], [1.884, 1.807, 9.365], [8.69, 1.098, 13.111], [9.102, 10.183, 6.485], [2.8, 1.732, 5.149], [9.939, 0.973, 8.714], [10.479, 7.3, 22.192], [5.128, -0.469, 19.019], [7.234, 2.419, 18.212], [6.978, 2.052, 22.194], [0.738, 2.176, 18.048], [1.731, 3.345, 22.566], [3.478, 0.577, 20.805], [1.754, 5.578, 19.058], [10.477, 8.551, 20.608], [3.478, 2.051, 22.192], [3.634, 8.985, 18.476], [10.438, 6.308, 18.578], [5.15, 1.564, 16.825], [8.854, 5.004, 15.693], [8.729, 0.906, 22.619], [3.478, 5.828, 20.807], [6.98, 5.827, 20.806], [8.727, 8.595, 22.566], [8.729, 4.714, 21.094], [8.883, 7.068, 15.602], [10.479, 5.829, 20.803], [1.727, 0.904, 22.617], [8.177, 9.414, 12.804], [10.342, 8.043, 17.686], [4.16, 4.691, 11.544], [1.185, 3.306, 16.542], [3.479, 7.301, 22.194], [5.228, 0.905, 22.618], [4.954, 3.984, 15.399], [2.9, 4.594, 16.86], [10.478, 0.578, 20.806], [10.341, 2.754, 15.145], [8.844, -0.243, 18.91], [5.229, 6.155, 22.618], [10.413, 7.368, 14.094], [6.978, 8.55, 20.61], [10.478, 3.302, 20.612], [10.148, 0.182, 16.511], [6.304, 3.431, 16.92], [0.189, 0.355, 18.399], [6.98, 7.3, 22.193], [0.706, 8.367, 12.469], [7.854, 3.005, 15.665], [5.224, 3.345, 22.567], [8.725, 3.347, 22.568], [3.478, 6.126, 14.786], [6.979, 0.578, 20.806], [5.322, 4.74, 18.718], [8.731, 6.154, 22.619], [5.228, -0.536, 21.093], [7.308, 8.154, 17.648], [1.84, 9.855, 18.959], [3.478, 3.301, 20.608], [3.614, 5.701, 18.41], [8.836, 8.835, 16.584], [1.727, -0.535, 21.091], [7.191, 5.325, 16.922], [5.228, 4.715, 21.094], [5.228, 8.595, 22.567], [8.727, -0.534, 21.093], [6.978, 3.3, 20.61], [8.637, 5.82, 19.114], [6.827, 6.511, 18.561], [1.726, 8.595, 22.564], [4.832, 7.265, 18.713], [0.133, 6.025, 12.494], [3.479, 8.549, 20.609], [10.479, 2.051, 22.194], [8.907, 1.25, 15.248], [1.728, 4.715, 21.094], [1.727, 6.154, 22.618], [10.307, 4.783, 17.235], [3.93, 0.935, 16.151], [3.609, 10.092, 16.803], [3.186, 7.389, 16.917], [1.73, 7.952, 14.97], [3.098, 7.495, 15.366], [0.194, 5.529, 14.884], [0.412, 4.06, 13.335], [6.902, 0.437, 18.267], [4.335, 0.539, 14.668], [2.726, 1.825, 16.172], [7.73, 1.2, 10.712], [7.634, 0.094, 16.247]]}, "run_times": ["melt and quench of 2 cells with the learned potential PET-MAD, 64 runs (156 atoms): 1,892 to 5,159 s each on 4 vCPUs (AMD EPYC, Intel Xeon).", "r²SCAN relaxation in VASP, 128 runs (156 atoms): 728 to 9,802 s each on 16 vCPUs (AMD EPYC, Intel Xeon).", "HSE06 single point in VASP, 4 runs (156 atoms): 1,035 to 1,265 s each on 16 vCPUs (AMD EPYC, Intel Xeon)."]}